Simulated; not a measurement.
{"formula": "Mo2NiPt", "space_group": "Pmmn", "property": "orbital make-up of the electronic states", "method": {"name": "r²SCAN, with Löwdin's projections of the states", "program": "our DFT code", "known_error": "In our tests on 61 crystals, our DFT code and VASP agreed within 0.05 eV on a centre and 1 point on a share nine times in ten, but another choice of orbitals often changes a share by 10 to 60% of itself, and typically moves a centre by 0.1 eV, or by 0.3 for an early metal's d and 0.7 for a metal's p."}, "notes": ["Our DFT code projects the states on free atoms' orbitals, made orthogonal by Löwdin's method, and our own script averages over energy, so counts and shares are approximate.", "A shell's centre is the mean energy of the middle 80% of its filled states, over all its element's atoms, and its marks are the means around their 10% and 90% points. Its count includes its share of the bonds, so a formally empty shell has one too.", "Energies are from the Fermi level, and states are counted down to −12 eV, or −17 for Mo 4d. A shell may have gaps between its marks, so its centre is a mean and needn't be a level. Weight in a distant band can pull a mark far out, and the centre too.", "Densities of states are of both spins, and are converged to about 5%, except beside narrow peaks and in dips. Those at the Fermi level are averaged over about 0.1 eV, so beside a steep edge they take in its tail.", "The rest of the states lies in shells that aren't named, such as most elements' outer s, or in no orbital, as between the atoms. Most metals' empty p shells aren't projected on, so their neighbours' counts and shares take in part of that weight.", "These states are calculated without spin–orbit coupling, which would split Pt 5d."], "values": {"filled_shells": {"Mo 4d": {"electrons_per_atom": 5.3, "centre_eV": -2.84, "lower_mark_eV": -5.8, "upper_mark_eV": -0.7}, "Ni 3d": {"electrons_per_atom": 8.8, "centre_eV": -2.21, "lower_mark_eV": -4.1, "upper_mark_eV": -1.0}, "Pt 5d": {"electrons_per_atom": 8.8, "centre_eV": -4.54, "lower_mark_eV": -5.9, "upper_mark_eV": -1.7}}, "states_at_the_fermi_level_per_eV_per_atom": 0.78, "mean_states_per_eV_per_atom_in_ranges_from_the_fermi_level": {"−1.5 to 0 eV": 0.98, "−0.3 to 0 eV": 0.67, "0 to 0.3 eV": 0.81, "0 to 1.5 eV": 0.74}, "shares_at_the_fermi_level_percent": {"Mo 4d": 54, "Ni 3d": 24, "Pt 5d": 15, "the rest": 7}, "states_at_the_fermi_level_per_eV_per_atom_of_its_element": {"Mo 4d": 0.84, "Ni 3d": 0.76, "Pt 5d": 0.48}}, "structure": {"origin_choice": 2, "cell": {"a": 4.374, "b": 5.317, "c": 4.838}, "sites": [["Mo", "4e", 0.25, -0.0001, 0.1646], ["Ni", "2a", 0.25, 0.25, 0.6646], ["Pt", "2b", 0.25, 0.75, 0.6499]], "relaxed_in": "r²SCAN", "starting_structure": "a calculated one from the Alexandria database"}, "ground_state": {"method": "r²SCAN", "program": "our DFT code", "energy_above_hull_meV_per_atom": 19, "magnetic_order": "none"}, "notes_on_the_results": {"notes": ["Within 1.5 eV of the Fermi level the density of states, per eV and atom and averaged over about 0.1 eV, is highest (1.60) at the lower end of that range. Within 1.5 eV of the Fermi level it is lowest (0.56) at +1.05 eV."]}, "run_times": {"this_property": ["Our DFT code, r²SCAN single point with density of states (8 atoms, 448 k-points, 2,730-point k-mesh for the density of states): 22 s on 16 vCPUs (AMD EPYC)."]}}